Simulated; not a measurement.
{"formula": "PdCu4Sb", "space_group": "F-43m", "property": "plasma frequency and Fermi velocity", "method": {"name": "r²SCAN", "program": "The DFT code and BoltzTraP2 26.3.1", "known_error": "In our tests on 28 metals, its plasma frequencies missed the measured ones by 13% in the median and were mostly too high, most of all in the magnets Fe and FeSn, at 1.7 and 2.6 times the measured."}, "notes": ["BoltzTraP2 interpolated the bands from 560 irreducible k-points. The sums over the Fermi surface are at 300 K, without spin–orbit coupling. The plasma frequency is Drude's, unscreened. All electrons are taken to have one mean free path λ, which isn't calculated. Correlations that make electrons heavier are left out."], "structure": {"cell": {"a": 6.918}, "sites": [["Pd", "4a", 0, 0, 0], ["Cu", "16e", 0.6256, 0.6256, 0.6256], ["Sb", "4c", 0.25, 0.25, 0.25]], "relaxed_in": "r²SCAN", "starting_structure": "a calculated one from the Alexandria database"}, "values": {"plasma_frequency_eV": 5.92, "rms_fermi_velocity_1e5_m_per_s": 7.09, "resistivity_times_mean_free_path_1e-16_ohm_m2": 10.3}, "ground_state": {"method": "r²SCAN", "program": "dft", "energy_above_hull_meV_per_atom": 132, "magnetic_order": "none"}, "notes_on_the_results": {"notes": ["On their own k-mesh, these sums have 0.37 states per eV and atom at the Fermi level."]}, "run_times": {"this_property": ["r²SCAN single point with band energies, 6 runs (6 atoms, 8×8×8 k-mesh): from 12 s (bands at 45 k-points) to 41 s (bands at 320 k-points) on 4 vCPUs (Intel Xeon), summing to 2.6 min.", "r²SCAN single point with band energies (6 atoms, 8×8×8 k-mesh, bands at 560 k-points): 28 s on 16 vCPUs (Intel Xeon).", "BoltzTraP2, band interpolation and Boltzmann transport, 4 runs (6 atoms, 4 bands): from 9 s (45 irreducible k-points) to 16 s (560 irreducible k-points) on 4 vCPUs (AMD EPYC), summing to 44 s.", "Together these used 21 vCPU-minutes."]}}